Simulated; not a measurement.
{"formula": "Ti2Ru3Si", "space_group": "Cmmm", "property": "Bader charges", "method": {"name": "r²SCAN, with Bader's analysis of the density", "program": "our DFT code", "known_error": "In our tests on over 100 crystals, our DFT code's and VASP's mean charges of an element differed by 0.01 e in the median, and by about 0.3 e at most, in perchlorates, where our DFT code's match a calculation with all the electrons."}, "notes": ["Sites are numbered by element in the order of the structure's list, and are given only where an element's atoms differ by 0.05 e or more.", "A Bader charge is not an oxidation state: in a salt it's usually smaller, and in an alloy it also counts how the atoms share the space.", "Our own script averages the atoms' charges, and gives any maximum of the density on a bond between two like atoms of a non-metal or metalloid to those atoms.", "Electrons between the atoms, as in an electride, count as an atom's unless the density has a maximum there."], "structure": {"cell": {"a": 4.268, "b": 12.826, "c": 5.999}, "sites": [["Ti", "2a", 0, 0, 0], ["Ti", "2d", 0, 0, 0.5], ["Ti", "4i", 0, 0.3325, 0], ["Ru", "4l", 0, 0.5, 0.252], ["Ru", "8n", 0, 0.1692, 0.2581], ["Si", "4j", 0, 0.3377, 0.5]], "relaxed_in": "r²SCAN", "starting_structure": "a calculated one from the Alexandria database"}, "values": {"mean_charges_e": {"Ti": 1.47, "Ru": -1.1, "Si": 0.36}, "charges_of_unlike_sites_e": {"Ru1": -1.18, "Ru2": -1.06}, "mean_basin_volumes_Å3": {"Ti": 8.8, "Ru": 17.6, "Si": 11.7}}, "ground_state": {"method": "r²SCAN", "program": "our DFT code", "energy_above_hull_meV_per_atom": 68, "magnetic_order": "none"}, "run_times": {"this_property": ["Our DFT code, r²SCAN single point with Bader charges (12 atoms, 540 k-points): 75 s on 4 vCPUs (Intel Xeon)."]}}